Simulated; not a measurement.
{"material": "amorphous B₅₃N₂₆Si₂₁ at 2.115 g/cm³", "nominal_atomic_percent": {"B": 53.0, "N": 26.0, "Si": 21.0}, "how_its_cells_were_made": "Learned potentials (NEPs) cooled 6 melts of about 100 atoms (starting temperature 3000 to 3300 K) at 7.1 to 120 K/ps, at the stated density. Of several coolings of each, the amorphous one of lowest energy was annealed by the learned potential PET-MAD. The amorphous ones were 4 from NEP89. VASP, in r²SCAN+rVV10 without spin, then relaxed each glass's atoms at 0 K. Springs hindered gas molecules from forming while it was hot. The density is an input. So fast a quench leaves far more dangling bonds than a real film has, and the composition may really crystallise or unmix.", "cell": "Number 2 of 4. One cell's values scatter about the glass's.", "atoms_in_the_cell": {"B": 54, "N": 26, "Si": 21}, "structure": {"method": "A learned potential's quench, last relaxed in r²SCAN+rVV10 by our DFT code.", "cubic_cell_side_angstrom": 10.648, "positions_angstrom": {"B": [[0.96, 5.38, 10.21], [1.59, 3.43, 3.82], [8.39, 2.23, 2.51], [0.27, 9.7, 4.79], [0.97, 0.39, 0.27], [3.56, 3.32, 7.78], [2.18, 8.79, 1.23], [10.25, 0.95, 8.67], [0.84, 0.64, 6.52], [4.66, 0.44, 7.4], [1.28, 7.77, 3.88], [4.83, 4.94, 1.24], [4.2, 3.98, 2.55], [9.52, 1.33, 4.55], [1.0, 6.42, 1.73], [0.29, 1.66, 2.44], [5.25, 4.01, 7.37], [3.32, 1.74, 6.71], [6.08, 2.78, 6.29], [9.56, 5.5, 7.35], [0.17, 5.51, 3.83], [4.86, 3.91, 10.47], [4.23, 7.14, 7.42], [5.36, 6.58, 8.79], [1.12, 7.78, 10.27], [10.06, 9.66, 7.0], [1.18, 9.81, 2.34], [3.17, 0.61, 1.1], [7.57, 2.88, 5.35], [3.65, 6.53, 9.15], [3.5, 9.66, 0.44], [5.42, 8.3, 9.43], [1.15, 7.86, 6.18], [5.14, 9.11, 0.19], [4.19, 5.43, 10.22], [4.91, 1.42, 5.93], [10.19, 2.29, 0.13], [5.23, 3.25, 1.33], [2.58, 6.74, 7.93], [4.28, 3.13, 6.08], [2.61, 0.3, 10.18], [6.21, 1.24, 7.18], [4.92, 3.09, 8.96], [5.72, 5.73, 7.32], [1.89, 9.42, 10.27], [3.13, 9.82, 2.17], [8.6, 4.05, 0.62], [6.15, 1.76, 1.44], [5.52, 1.36, 8.77], [6.41, 2.79, 8.1], [0.47, 4.01, 1.81], [1.4, 1.35, 4.74], [5.13, 9.15, 3.45], [0.12, 6.57, 8.08]], "N": [[9.11, 1.64, 8.13], [1.53, 7.47, 0.94], [0.79, 6.62, 3.14], [0.24, 0.03, 7.67], [0.12, 8.86, 5.97], [0.64, 0.33, 1.73], [2.02, 7.49, 5.11], [9.58, 1.71, 3.2], [0.27, 2.71, 1.32], [0.68, 5.2, 0.99], [7.24, 1.4, 2.38], [2.01, 1.32, 6.07], [1.46, 2.01, 3.51], [8.46, 1.72, 5.46], [0.16, 6.53, 9.59], [8.62, 9.78, 7.03], [8.99, 4.72, 8.41], [8.03, 4.09, 4.66], [0.04, 1.14, 10.04], [0.12, 0.53, 5.08], [1.27, 7.16, 7.46], [9.01, 3.01, 10.37], [8.3, 3.69, 1.96], [0.52, 4.23, 3.28], [3.85, 9.84, 3.46], [0.82, 9.16, 3.6]], "Si": [[9.15, 5.39, 5.3], [5.99, 0.52, 10.51], [4.82, 0.59, 4.05], [7.37, 8.55, 7.06], [5.42, 7.28, 4.3], [6.34, 8.55, 1.84], [7.07, 6.62, 5.87], [5.07, 9.06, 7.56], [6.08, 6.25, 2.26], [8.89, 5.73, 9.9], [3.47, 6.47, 5.43], [8.11, 0.8, 6.94], [7.32, 7.34, 9.07], [8.35, 3.06, 8.74], [3.4, 4.19, 4.52], [3.5, 1.46, 8.78], [7.15, 10.45, 3.32], [7.25, 9.28, 10.51], [7.77, 4.82, 3.13], [2.6, 4.77, 8.99], [4.05, 1.9, 2.26]]}}, "density": {"method": "It's an input.", "g_per_cm3": 2.11}, "pressure": {"method": "The static pressure at that density, in r²SCAN+rVV10 by our DFT code.", "known_error": "It was within 1.5 GPa of VASP's in 19 films. It depends on the quench, and isn't a prediction of a deposited film's stress.", "gpa": -4.6}, "thermal_conductivity": {"method": "Calculated by the harmonic theory of Allen and Feldman, in r²SCAN+rVV10 without spin, by our plane-wave PAW DFT code. That relaxed the cell's atoms again at its volume, to 0.003 eV/Å, and found its force constants by perturbation theory, at 500 eV and the k-point (¼, ¼, ¼). They were interpolated to 4×4×4 wavevectors. The long-ranged forces of the Born charges are left out in this cell, and the levels there are smeared by 0.05 eV. A mode's diffusivity sums its couplings to the others by the heat flux, and we gave that sum's delta function a Gaussian's standard deviation of 1.8 meV, which is four spacings of the lower half of the modes. The modes have Bose–Einstein statistics, and the structure is frozen at every temperature. Anharmonicity, the long free paths of sound waves, any electrons' heat and a film's interfaces are left out.", "known_error": "It failed its check, and can read far too low. For 17 films of silicon nitride, silicon and carbon at room temperature, it gave a median 0.7 of the measured value, and 0.4 to 1.0 for eight in ten. It told them apart no better than one constant does. Hydrogenated silicon came out at a third of the measured value, and a bulk diamond-like carbon at under a tenth. Three carbon films read 0.8 to 1.5 at room temperature, and 0.4 to 0.9 at 100 K.", "cautions": ["Some of these results are doubtful; see the notes after them."], "at_300_k_w_per_m_k": 0.952, "along_x_y_and_z_at_300_k_w_per_m_k": [0.716, 1.05, 1.09], "by_temperature_w_per_m_k": {"100 K": 0.381, "150 K": 0.586, "200 K": 0.744, "250 K": 0.863, "300 K": 0.952, "400 K": 1.07, "500 K": 1.14, "600 K": 1.19}, "notes_on_the_results": {"cautions": ["In this cell, halving or doubling the Gaussian changes the value at 100 K by 14%.", "Its response to a field was very uneven, or off by over 10% by the program's estimate, so it was run again without the field."]}}, "notes_on_the_results": {"remarks": ["2 of the 6 melts ended with crystallites or stacked layers, and are left out."]}, "run_times": ["r²SCAN+rVV10 relaxation, perturbation theory with a field and Allen–Feldman sums in our DFT code (101 atoms): 709 s on 16 vCPUs (AMD EPYC).", "r²SCAN+rVV10 relaxation, perturbation theory and Allen–Feldman sums in our DFT code (101 atoms): 453 s on 16 vCPUs (AMD EPYC)."]}